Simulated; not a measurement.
{"formula": "BeS", "space_group": "R3m", "property": "point defect", "of": {"defect": "Be vacancy", "site": ["Be", "3a", 0, 0, 0.6834]}, "method": {"name": "HSE06 supercell at one k-point, with the atoms held where r²SCAN left them after a search in PBEsol, and corrected for its size", "program": "VASP 6.6.1, with our DFT code for the band gap and the permittivities, and pydefect 0.10.1 for the correction", "known_error": "This sort of defect wasn't checked systematically, but donors' levels deeper than 0.1 eV were 0.3 eV from measured ones on average, and anion vacancies' 0.5 eV; it binds localised holes less deeply than our study in r²SCAN, by up to 2 eV in the widest gaps."}, "notes": ["Charges from +2 to −2 were calculated, in a supercell of 640 atoms whose images lie 13.8 Å apart. There, at one mean-value k-point, away from Γ, VASP relaxed 27 defect structures with PBEsol, and then, with r²SCAN, the best at each charge that the defect held. A relaxation stops, often at its first step in the second functional, once it is predicted to gain under 4 meV more in the first or 8 meV in the second, and that gain is counted. One that runs out of steps may have up to 50 meV left. The size correction (after Kumagai and Oba) uses a static permittivity of 7.1. Of three sites it is on the one that is lowest at a charge of −2, by 0.01 and 0.03 eV in PBEsol. Its other charges were started only there, and on another site its levels may differ. Of the 20 sites that Be has, only three were calculated.", "The remaining notes are on the crystal's structure and ground state.", "The gap in r²SCAN is typically 20 to 30% too narrow, by our tests."], "caution": "Some of these results are doubtful; see the notes after them.", "structure": {"cell": {"a": 3.442, "c": 168.76}, "sites": [["Be", "3a", 0, 0, 0], ["Be", "3a", 0, 0, 0.0334], ["Be", "3a", 0, 0, 0.0668], ["Be", "3a", 0, 0, 0.1168], ["Be", "3a", 0, 0, 0.1668], ["Be", "3a", 0, 0, 0.2167], ["Be", "3a", 0, 0, 0.2667], ["Be", "3a", 0, 0, 0.3167], ["Be", "3a", 0, 0, 0.3834], ["Be", "3a", 0, 0, 0.4335], ["Be", "3a", 0, 0, 0.4834], ["Be", "3a", 0, 0, 0.5334], ["Be", "3a", 0, 0, 0.5834], ["Be", "3a", 0, 0, 0.6334], ["Be", "3a", 0, 0, 0.6834], ["Be", "3a", 0, 0, 0.7501], ["Be", "3a", 0, 0, 0.8001], ["Be", "3a", 0, 0, 0.8501], ["Be", "3a", 0, 0, 0.9001], ["Be", "3a", 0, 0, 0.95], ["S", "3a", 0, 0, 0.0125], ["S", "3a", 0, 0, 0.0459], ["S", "3a", 0, 0, 0.0793], ["S", "3a", 0, 0, 0.1293], ["S", "3a", 0, 0, 0.1793], ["S", "3a", 0, 0, 0.2292], ["S", "3a", 0, 0, 0.2792], ["S", "3a", 0, 0, 0.3292], ["S", "3a", 0, 0, 0.396], ["S", "3a", 0, 0, 0.446], ["S", "3a", 0, 0, 0.4959], ["S", "3a", 0, 0, 0.5459], ["S", "3a", 0, 0, 0.5959], ["S", "3a", 0, 0, 0.6458], ["S", "3a", 0, 0, 0.6959], ["S", "3a", 0, 0, 0.7626], ["S", "3a", 0, 0, 0.8126], ["S", "3a", 0, 0, 0.8626], ["S", "3a", 0, 0, 0.9126], ["S", "3a", 0, 0, 0.9625]], "relaxed_in": "r²SCAN", "starting_structure": "a guess, made by putting other elements into another crystal's structure, and relaxing or resizing it with learned potentials"}, "values": {"host_band_gap_eV": 4.1, "stable_charges": [0, -1, -2], "further_charges_may_be_stable": true, "transition_levels": [{"charges": "0/-1", "above_valence_band_eV": null, "below_conduction_band_eV": null}, {"charges": "-1/-2", "above_valence_band_eV": 1.41, "below_conduction_band_eV": 2.69}]}, "ground_state": {"method": "r²SCAN", "program": "our DFT code", "energy_above_hull_meV_per_atom": 0, "magnetic_order": "none"}, "notes_on_the_results": {"notes": ["VASP then ran HSE06 on three of the defect's structures and on the perfect cell, with the atoms held. Those are the states that were stable in r²SCAN or might become so, and the hybrid hasn't tested any other charge. The valence-band top is the perfect cell's highest level, moved by r²SCAN's step from its k-point to the true top, and the gap of 4.1 eV is HSE06's by our DFT code.", "As the Fermi level rises through the gap, the defect's charge goes from 0 to −1, then −2. (0/−1) isn't settled: at a charge of 0, a further hole may well be held like the one before it, but this method can't show by how much. (−1/−2) lies 1.41 eV above the valence-band top and 2.69 eV below the conduction-band bottom. It isn't known whether the defect can turn positive.", "Counting from the valence-band top, the study from r²SCAN's energies, in the same gap, has (0/−1) not settled; (−1/−2) at 1.85 eV. That study's energy at a charge of −1 isn't plain r²SCAN's, whose self-interaction tends to spread a carrier. The trapped hole's energy is taken from its orbital, as calculated in the same structure without that carrier.", "At a charge of −2, its 4 nearest S (at first 2.11 Å away) move about 0.05 Å outwards. At a charge of −1, with one unpaired electron and 54% of the atoms' spin on two S, its 4 nearest S (at first 2.11 Å away) move about 0.05 Å outwards.", "With self-interaction taken out, the study in r²SCAN traps a hole 1.85 eV from the valence-band top, at a charge of −1. Methods can differ by half an eV or more on such a carrier, even on one structure.", "At a charge of +2 at least one starting structure didn't settle, or rearranged the whole cell, and is left out. At a charge of 0 or above, the vacancy's holes can bond the anions around it in many ways. So further starting structures brought those anions together, or moved one towards the empty site. The most promising new structures, if any, were also relaxed in r²SCAN, and count where it finds them clearly lower. A still lower one isn't ruled out. Not every starting structure settled in the search for a distortion that traps a hole at a charge of −2, so a lower state at a charge of −1 may have been missed.", "HSE06 often makes so wide a gap too narrow, by a few tenths of an eV or, in the widest, by over 2 eV, so levels may lie further from one edge or both than is given, and one just inside the true gap may be missed.", "Another form of this crystal is 1 meV per atom lower, so this one may be unstable to a distortion that this supercell can't hold."]}, "run_times": {"this_property": ["Our DFT code, r²SCAN single point (40 atoms, 49 k-points): 8 s on 16 vCPUs (Intel Xeon).", "Our DFT code, HSE06 single point with band energies (40 atoms, 49 k-points, bands at 1 k-point): 2.0 min on 32 vCPUs (Intel Xeon).", "Our DFT code, r²SCAN single point with band energies (40 atoms, 100 k-points, bands at 4 k-points): 27 s on 16 vCPUs (Intel Xeon).", "Our DFT code, r²SCAN DFPT Γ-point phonons, permittivity and Born charges with their ground state (40 atoms, 49 k-points, 240-point k-mesh for the field's response in a reduced basis): 77 min on 16 vCPUs (Intel Xeon).", "pydefect, finite-size charge corrections, 30 runs: 8 to 44 s each on 4 vCPUs, summing to 8.7 min.", "Its runs, timed or not, include those on the perfect crystal, and the semilocal search for the defect's structures."]}}